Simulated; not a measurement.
{"formula": "HfGeSe", "space_group": "P4/nmm", "property": "electron–phonon coupling and superconductivity", "method": {"name": "Harmonic phonons and their coupling to the electrons by linear response in PBEsol, with spin–orbit coupling, and then the isotropic Eliashberg equations, with an assumed μ* of 0.13, the conventional value (arXiv:cond-mat/9604124), which we take at the phonons' root mean square energy", "program": "dft", "known_error": "In our tests on 11 heavy superconductors it gave 0.4 to 3.4 times the measured transition temperatures, and typically 0.8 times."}, "notes": ["The mesh of phonons stands for a supercell 11 Å wide. The electrons' smearing of 0.4 eV, with which the phonons were calculated, can hide a weak charge-density wave. For the sums over the Fermi surface, the phonons and their coupling were interpolated onto a much denser mesh.", "A transition temperature of zero means that none was found down to 0.1 K.", "It's in PBEsol since we don't run r²SCAN's linear response with spin–orbit coupling."], "caution": "Some of these results are doubtful; see the notes after them.", "structure": {"origin_choice": 2, "cell": {"a": 3.705, "c": 8.227}, "sites": [["Hf", "2c", 0.25, 0.25, 0.2604], ["Ge", "2a", 0.75, 0.25, 0], ["Se", "2c", 0.25, 0.25, 0.621]], "relaxed_in": "r²SCAN", "starting_structure": "a measured one from the Crystallography Open Database"}, "values": {"electron_phonon_coupling_lambda": 0.14, "lambda_by_the_element_that_moves": {"Hf": 0.05, "Ge": 0.05, "Se": 0.04}, "three_lowest_branches_share_of_lambda_percent": 18, "most_strongly_coupled_share_of_the_zone_that_gives_half_of_lambda_percent": 33, "superconducting_temperature_K": 0.0, "superconducting_temperature_at_other_mu_star_K": {"0.10": 0, "0.16": 0}, "superconducting_temperature_anisotropic_K": 0.0, "sommerfeld_coefficient_with_phonon_enhancement_mJ_per_K2_per_mol_of_formula_units": 1.1, "states_of_both_spins_at_fermi_level_per_eV_per_atom": 0.13, "plasma_energy_eV": 2.5, "root_mean_square_fermi_speed_1e6_m_per_s": 0.57, "coupling_weighted_logarithmic_mean_phonon_energy_meV": 18, "coupling_weighted_root_mean_square_phonon_energy_meV": 20, "lambda_times_mean_square_phonon_energy_meV2": 57, "phonon_energy_below_which_half_of_lambda_lies_meV": 20, "highest_phonon_energy_meV": 32}, "ground_state": {"method": "r²SCAN", "program": "dft", "energy_above_hull_meV_per_atom": 0, "magnetic_order": "none"}, "notes_on_the_results": {"notes": ["The values aren't for the structure given, but for the one to which it relaxes again in PBEsol without spin–orbit coupling, where its volume is 2.7% smaller.", "With an eighth of the points on the mesh for the Fermi surface, λ comes out within 1%. The density of states on the mesh for the Fermi surface is 4% above the converged one, so λ is probably about as much too high. The figure that is given for the states at the Fermi level is the converged one, and not the mesh's. The phonons' own mesh wasn't refined. At q = (0.5, 0, 0), q = (0.5, 0, 0.5), q = (0.5, 0.5, 0) and q = (0.5, 0.5, 0.5) in the reciprocal axes of the cell that is given, where a distortion would double the primitive cell, the phonons are merely interpolated, so an instability there could be missed."]}, "run_times": {"this_property": ["PBEsol single point, 2 runs (6 atoms): 5 s (72 k-points) and 16 s (768 k-points) on 4 vCPUs (Intel Xeon).", "PBEsol relaxation (6 atoms, 384 k-points, 6 steps): 25 s on 4 vCPUs (Intel Xeon).", "PBEsol+SOC DFPT electron–phonon coupling with its ground state, Boltzmann resistivity and Eliashberg equations (6 atoms, 486 k-points, 18-point q-mesh, 9,216-point fine k- and q-mesh): 48 min on 60 vCPUs (Intel Xeon).", "Together these used 49 vCPU-hours."]}}